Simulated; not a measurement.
{"formula": "La4Pt2Ga5", "space_group": "P2/m", "property": "optical response and colour of a metal", "method": {"name": "r²SCAN", "program": "dft", "known_error": "In our tests on 21 metals, its reflectance near 633 nm missed the measured one by 4 percentage points in the median, but by 19 to 28 in copper, TiN and AuAl₂, and in an earlier test by 38 in VN."}, "notes": ["The spectrum is that of independent particles, without local fields or spin–orbit coupling. The free electrons' damping isn't calculated, but taken as 0.1 eV. The transitions between bands are smeared by 0.1 eV, and their lifetimes, which would smooth peaks and dips, are left out.", "A reflectance is a flat surface's at normal incidence, and the colour is that of its mirror reflection in daylight. They and ε are means over polarisations. The film is free-standing and has that mean ε, and the sunlight is AM1.5G. The sphere is far smaller than the wavelength, and a value for a range is a mean over photon energy.", "r²SCAN misplaces the f levels of La, so the transitions from or to them are unreliable.", "The lowest plasmon is taken as the first energy at which ε₁ rises through zero with an ε₂ under 2, or under 5 if that zero is sharp. The strongest peak of energy loss can lie far higher. Over 8 eV ε₁ often grazes zero, so the plasmon can be many eV wide, and another zero could have counted. Its energy hasn't been tested against measurement."], "caution": "The crystal's structure or ground state is in some doubt; see the notes after the results.", "values": {"unscreened_plasma_energy_of_free_electrons_eV": 3.63, "least_unscreened_plasma_energy_over_polarisations_eV": 2.59, "polarisation_of_plasmon_and_onset": "in the direction in which the crystal conducts best", "lowest_plasmon_eV": 12.96, "interband_onset_eV": null, "reflectance_percent": {"450 nm": 49, "550 nm": 55, "633 nm": 61, "650 nm": 62}, "permittivity_at_633_nm": {"ε1": -7.3, "ε2": 16}, "interband_ε2": {"0.5 eV": 97, "0.75 eV": 61, "1 eV": 41, "1.25 eV": 31, "1.5 eV": 24, "2 eV": 15, "3 eV": 10, "5 eV": 7.6}, "plasmonic_quality_−ε1/ε2_at_633_nm": 0.45, "colour_CIELAB": {"L*": 79, "a*": 2, "b*": 6, "C*": 6}, "sunlight_absorbed_by_an_opaque_piece_percent": 37, "daylight_through_a_10_nm_film_percent": 30, "width_of_hyperbolic_range_eV": 0.0, "absorption_of_a_small_sphere_in_water_um2_per_um3": {"400 to 700 nm": 21, "700 to 1350 nm": 4.9}, "mean_interband_ε2_from_800_to_2500_nm": 47}, "structure": {"cell": {"a": 7.185, "b": 3.962, "c": 9.383, "beta": 93.45}, "sites": [["La", "2m", 0.2471, 0, 0.5621], ["La", "2m", 0.3233, 0, 0.125], ["Pt", "2n", 0.4274, 0.5, 0.3543], ["Ga", "1b", 0, 0.5, 0], ["Ga", "2n", 0.0552, 0.5, 0.2966], ["Ga", "2n", 0.294, 0.5, 0.8388]], "relaxed_in": "r²SCAN", "starting_structure": "a guess, made by putting other elements into a known structure and scaling its cell"}, "ground_state": {"method": "r²SCAN", "program": "dft", "energy_above_hull_meV_per_atom": 200, "magnetic_order": "none"}, "notes_on_the_results": {"notes": ["The free electrons' plasma energy is 3.63 eV (4.7 along b, 3.3 at 6° from a and 2.6 nearly perpendicular to the ab plane). The plasmon is given for light polarised in the direction in which the crystal conducts best. That polarisation's ε₁ first rises through zero at 2.54 eV, but with an ε₂ of 8.0 that is too damped to count as a plasmon. The lowest zero that is sharp, or has little loss, is the plasmon at 12.96 eV.", "For light polarised in the direction in which the crystal conducts best, the ε₂ of the transitions between bands is already over 1 at 0.3 eV, the lowest energy that is looked at, so no onset is given. A clear window, in which it stays under 1 just above the plasmon, is looked for only where the plasmon lies under 5 eV.", "At 633 nm, depending on the polarisation, the reflectance runs from 60 to 63%, a contrast of 3 points.", "The absorption of a small sphere of it in water has no strong, clear peak between 0.5 and 5 eV, but rises to 68 μm² per μm³ by 5 eV. The sphere's plasmon needs ε₁ near −3.5 and a small ε₂.", "From 2.55 eV to 4.04 eV, ε₁ is negative for one polarisation and positive for another, and that is the widest of several such stretches. But to count as hyperbolic it has to be larger in size than ε₂ in both, and no such range is 0.05 eV wide. Within that stretch it comes nearest at 3.32 eV, where ε is −2.8 + 9.0i at 41° from c and 1.4 + 9.3i along b.", "The remaining notes are on the crystal's structure and ground state.", "The crystal's relaxation moved far from the starting structure."]}, "run_times": {"this_property": ["r²SCAN single point with independent-particle optics (11 atoms, 240 k-points, 120-point k-mesh for the optics, 209 bands, k·p interpolation between the k-points): 62 s on 16 vCPUs (AMD EPYC)."]}}